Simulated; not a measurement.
{"formula": "Ca3Au3Ge", "space_group": "C2/m", "property": "Bader charges", "method": {"name": "r²SCAN, with Bader's analysis of the density", "program": "our DFT code", "known_error": "In our tests on over 100 crystals, our DFT code's and VASP's mean charges of an element differed by 0.01 e in the median, and by about 0.3 e at most, in perchlorates, where our DFT code's match a calculation with all the electrons."}, "notes": ["Sites are numbered by element in the order of the structure's list, and are given only where an element's atoms differ by 0.05 e or more.", "A Bader charge is not an oxidation state: in a salt it's usually smaller, and in an alloy it also counts how the atoms share the space.", "Our own script averages the atoms' charges, and gives any maximum of the density on a bond between two like atoms of a non-metal or metalloid to those atoms.", "Electrons between the atoms, as in an electride, count as an atom's unless the density has a maximum there.", "The values leave out spin–orbit coupling."], "values": {"mean_charges_e": {"Ca": 1.41, "Au": -1.29, "Ge": -0.37}, "charges_of_unlike_sites_e": {"Au1": -1.06, "Au2": -1.36, "Au3": -1.46}, "mean_basin_volumes_Å3": {"Ca": 14.6, "Au": 33.5, "Ge": 22.9}}, "structure": {"cell": {"a": 10.884, "b": 4.29, "c": 15.147, "beta": 109.08}, "sites": [["Ca", "4i", 0.0305, 0, 0.3901], ["Ca", "4i", 0.1056, 0, 0.9209], ["Ca", "4i", 0.2472, 0, 0.2333], ["Au", "4i", 0.3601, 0, 0.456], ["Au", "4i", 0.3848, 0, 0.9227], ["Au", "4i", 0.4704, 0, 0.7662], ["Ge", "4i", 0.2623, 0, 0.6102]], "relaxed_in": "r²SCAN", "starting_structure": "a calculated one from the Alexandria database"}, "ground_state": {"method": "r²SCAN", "program": "our DFT code", "energy_above_hull_meV_per_atom": 59, "magnetic_order": "none"}, "run_times": {"this_property": ["Our DFT code, r²SCAN single point with Bader charges (14 atoms, 288 k-points): 29 s on 16 vCPUs (Intel Xeon)."]}}